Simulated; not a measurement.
{"formula": "Ce3BeCrS7", "space_group": "P6_3", "property": "Bader charges", "method": {"name": "r²SCAN, with Bader's analysis of the density", "program": "our DFT code", "known_error": "In our tests on over 100 crystals, our DFT code's and VASP's mean charges of an element differed by 0.01 e in the median, and by about 0.3 e at most, in perchlorates, where our DFT code's match a calculation with all the electrons."}, "notes": ["Sites are numbered by element in the order of the structure's list, and are given only where an element's atoms differ by 0.05 e or more.", "A Bader charge is not an oxidation state: in a salt it's usually smaller, and in an alloy it also counts how the atoms share the space.", "Our own script averages the atoms' charges, and gives any maximum of the density on a bond between two like atoms of a non-metal or metalloid to those atoms.", "The remaining notes are on the crystal's structure and ground state.", "r²SCAN leaves the 4f electron of trivalent Ce at the Fermi level, which can make an insulator a metal. A partly filled 4f shell has several states in r²SCAN, and a calculation can end in one that is up to 0.1 eV per atom above the lowest.", "Beside the open 4f shell of trivalent Ce, Eu or Yb, the gap in r²SCAN usually opens at the 4f levels, and was 4 to 8 times too narrow in our tests on five oxides.", "r²SCAN can choose the wrong magnetic order, or give one to a crystal that really has none."], "caution": "The crystal's structure or ground state is in some doubt; see the notes after the results.", "structure": {"cell": {"a": 10.032, "c": 5.989}, "sites": [["Ce", "6c", 0.1442, 0.3905, 0], ["Be", "2b", "1/3", "2/3", 0.4126], ["Cr", "2a", 0, 0, 0.309], ["S", "2b", "1/3", "2/3", 0.7639], ["S", "6c", 0.0829, 0.2185, 0.5622], ["S", "6c", 0.1093, 0.5889, 0.2836]], "relaxed_in": "r²SCAN", "starting_structure": "a calculated one from the Materials Project"}, "values": {"mean_charges_e": {"Ce": 1.91, "Be": 1.68, "Cr": 1.36, "S": -1.25}, "charges_of_unlike_sites_e": {"S1": -1.33, "S2": -1.15, "S3": -1.33}, "mean_basin_volumes_Å3": {"Ce": 20.1, "Be": 2.0, "Cr": 9.5, "S": 27.0}}, "ground_state": {"method": "r²SCAN", "program": "our DFT code", "energy_above_hull_meV_per_atom": 23, "magnetic_order": "ferrimagnetic", "kind_of_order_is_decided_in_this_method": false}, "notes_on_the_results": {"notes": ["The remaining notes are on the crystal's structure and ground state.", "The magnetic order is undecided, since the lowest states are too close to rank with confidence.", "In its magnetic order, a distortion shifts atoms by up to 0.01 Å, which is averaged out in the structure that is given."]}, "run_times": {"this_property": ["Our DFT code, r²SCAN single point with Bader charges (24 atoms, 112 k-points, spin-polarised): 14 min on 16 vCPUs (AMD EPYC)."]}}